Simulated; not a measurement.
{"formula": "Ti", "space_group": "P6/mmm", "property": "phonon spectrum", "method": {"name": "harmonic phonons by finite displacements in r²SCAN", "program": "The DFT code for the forces and phonopy 4.13 for the interpolation, with our own scripts for the force constants and sums", "known_error": "In our tests on crystals that r²SCAN makes magnetic metals, the highest optical frequency at Γ, without any longitudinal shift, was typically 4% from the measured one and at worst 19% (12 crystals), but it gave a stable ferromagnet (hcp Co) a large imaginary mode in two programs."}, "notes": ["The force constants are from frozen waves at 6 distinct wavevectors, on a superlattice that is at least 9 Å across.", "The electrons are smeared by 0.15 eV, which weakens any anomaly that comes from the Fermi surface.", "On a superlattice under 10 Å across the displacements may be off by 5% or more, since it has few of the long waves on which they rest.", "The sums over the modes are given whether or not the crystal survives to each temperature, and leave out anharmonicity, thermal expansion, the electrons' part and the spins' part.", "The forces are those of its calculated ferrimagnetic order at 0 K.", "The k-points can move a metal's low modes far: in our tests a denser mesh raised one by half in one metal, and made a large imaginary one real in another.", "The spectrum is that of this magnetic state, and weak moments that the real metal lacks could hide an instability.", "An instability that the Fermi surface causes between the calculated wavevectors could be missed, as could a weak one to a uniform strain.", "The Debye temperature is that of a Debye spectrum with the same mean frequency, and can lie far from the usual one, which rests on the sound waves.", "The dispersion's lines are in the reciprocal axes of the conventional cell, and run from Γ up to the wave that doubles the primitive cell. A point with * is interpolated, which is least sure for the lowest branches, and can make a real mode imaginary. On a superlattice under 10 Å across, a low mode with * can be off by half or more, as one was in our test of HfVGe."], "caution": "The crystal's structure or ground state is in some doubt; see the notes after the results.", "structure": {"cell": {"a": 4.604, "c": 2.802}, "sites": [["Ti", "1a", 0, 0, 0], ["Ti", "2d", "1/3", "2/3", 0.5]], "relaxed_in": "r²SCAN", "starting_structure": "a calculated one from the Materials Project"}, "values": {"has_imaginary_modes": false, "highest_frequency_cm-1": 308, "optical_frequencies_at_gamma_cm-1": [147, 151, 151, 192, 192, 232], "frequencies_at_zone_boundary_cm-1": {"L": [115, 182, 184, 192, 226, 250, 253, 306, 307], "M": [117, 132, 133, 139, 188, 195, 209, 211, 224], "A": [131, 131, 148, 148, 212, 212, 251, 264, 296]}, "dispersion_cm-1": {"(ζ, 0, 0)": {"ζ = 0": [0, 0, 0, 147, 151, 151, 192, 192, 232], "ζ = 1/8*": [37, 42, 75, 148, 150, 157, 195, 199, 228], "ζ = 1/4*": [73, 79, 141, 147, 148, 171, 201, 214, 217], "ζ = 3/8*": [106, 106, 143, 145, 183, 189, 202, 207, 225], "ζ = 1/2": [117, 132, 133, 139, 188, 195, 209, 211, 224]}, "(ζ, ζ, 0)": {"ζ = 0": [0, 0, 0, 147, 151, 151, 192, 192, 232], "ζ = 1/6*": [84, 94, 148, 155, 155, 166, 210, 212, 213], "ζ = 1/4*": [120, 132, 146, 163, 168, 192, 198, 217, 220], "ζ = 1/3*": [141, 141, 161, 161, 166, 181, 211, 211, 221], "ζ = 1/2": [117, 132, 133, 139, 188, 195, 209, 211, 224]}, "(0, 0, ζ)": {"ζ = 0": [0, 0, 0, 147, 151, 151, 192, 192, 232], "ζ = 1/8*": [51, 51, 100, 152, 152, 172, 196, 196, 238], "ζ = 1/4": [93, 93, 153, 153, 182, 204, 204, 227, 249], "ζ = 3/8*": [120, 120, 151, 151, 210, 210, 239, 255, 276], "ζ = 1/2": [131, 131, 148, 148, 212, 212, 251, 264, 296]}}, "density_of_states": {"bin_width_cm-1": 20, "percent_of_modes": [0, 0, 0, 1, 2, 5, 10, 13, 12, 12, 15, 13, 9, 4, 4, 2]}, "mean_frequency_cm-1": 192, "debye_temperature_of_the_mean_frequency_K": 369, "widest_gap_cm-1": 0, "zero_point_energy_meV_per_atom": 35.7, "vibrational_free_energy_meV_per_atom": {"50 K": 36, "100 K": 33, "200 K": 19, "298 K": -6, "600 K": -125, "1000 K": -343}, "vibrational_entropy_J_per_K_mol_atoms": {"50 K": 1.4, "100 K": 7.5, "200 K": 19.9, "298 K": 28.8, "600 K": 45.6, "1000 K": 58.2}, "isochoric_heat_capacity_J_per_K_mol_atoms": {"50 K": 4.3, "100 K": 13.8, "200 K": 21.2, "298 K": 23.1, "600 K": 24.5, "1000 K": 24.8}, "isochoric_specific_heat_at_298_K_J_per_g_K": 0.483, "mean_on_site_force_constant_N_per_m": {"Ti": 112}, "rms_displacement_along_one_axis_at_298_K_Å": {"Ti": 0.077}, "rms_displacement_along_one_axis_at_0_K_Å": {"Ti": 0.045}, "rms_displacement_by_axis_at_298_K_Å": {"Ti": {"c": 0.072, "perpendicular to c": 0.079}}}, "measured": ["Measured on Ti (phase not stated): Debye temperature 420 K (mostly from low-temperature calorimetry).", "Measured on Ti (α, hcp, P63/mmc): Debye temperature 426 K.", "Measured on Ti (phase not stated): Debye temperature 420 K (calorimetric, from low-temperature heat capacity).", "Measured on Ti (P63/mmc): heat capacity 24.8 J/(mol K), or 24.8 J/(K·mol of atoms).", "Measured on Ti (II): heat capacity 25 J/(mol K) (298 K).", "Measured on Ti (phase not stated): heat capacity 25 J/(mol K) (293 K, listed as c_v).", "Measured on Ti (P63/mmc): standard entropy 30.7 J/(mol K) (298.15 K, evaluated compilation).", "Measured on Ti (P63/mmc): standard entropy 30.6 J/(mol K) (298 K).", "Measured on Ti (II): standard entropy 30.6 J/(mol K) (298 K)."], "ground_state": {"method": "r²SCAN", "program": "dft", "energy_above_hull_meV_per_atom": 0, "magnetic_order": "ferrimagnetic", "kind_of_order_is_decided_in_this_method": false}, "notes_on_the_results": {"notes": ["The zone's boundary is listed only where a wave doubles the cell. The softest mode there moves the atoms mostly perpendicular to c.", "The spectrum has no gap wider than 6 cm⁻¹.", "The remaining notes are on the crystal's structure and ground state.", "The magnetic order is undecided, since the lowest states are too close to rank with confidence. DFT often gives a metal weak moments that the real one lacks, so this one's may not be real."]}, "run_times": {"this_property": ["r²SCAN single point (3 atoms, 3,840 k-points, spin-polarised): 20 s on 4 vCPUs (AMD EPYC).", "r²SCAN single point, 12 runs (spin-polarised): from 51 s (3 atoms, 3,840 k-points) to 4.7 min (12 atoms, 960 k-points) on 16 vCPUs (AMD EPYC), summing to 24 min.", "phonopy, phonon spectrum and thermal properties from given force constants (3 atoms): 2 s on 4 vCPUs (AMD EPYC).", "phonopy, phonon density of states from given force constants (3 atoms): 1 s on 4 vCPUs (AMD EPYC).", "phonopy, phonon dispersion from given force constants (3 atoms): 1 s on 4 vCPUs (AMD EPYC).", "Together these used 6.5 vCPU-hours."]}}